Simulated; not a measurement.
{"formula": "MnSe", "space_group": "Fm-3m", "property": "surface energy and band edges", "of": {"face": "(3 1 1)", "termination": "half a plane of Se, with Mn at 0.82 Å beneath it as cut"}, "method": {"name": "r²SCAN on a slab, with HSE06 for the band edges that are marked so", "program": "dft", "known_error": "Magnets with a gap are untested, and on ten faces of other crystals ionisation energies were on average 0.8 eV too low in r²SCAN and 0.4 eV off in HSE06, and up to 1.7 and 1.1 too low."}, "notes": ["The slab was started in the crystal's magnetic order, and no other was tried at the face.", "The moments are sizes, for each element's outermost atoms, however deep those lie. Each is within a sphere whose radius is about 0.4 of its atom's shortest bond, so a change in that bond at the face changes the value by that alone.", "The cut leaves half of one plane on each side, and a face that ends in a whole plane can have very different values.", "The cut breaks 20.5 Mn–Se (2.71 Å) bonds per nm², for the two new faces together.", "The slab's atoms weren't shaken in DFT, so any distortion that orders the orbitals at the face may have been missed. In our tests with a U on six faces whose ions have a choice of orbitals, shaking lowered two surface energies, by 12 and 23%.", "The slab is bare and stoichiometric. A learned potential (PET-OMat) chose its cut and starting positions, from which r²SCAN relaxed it, with its middle held. A reconstruction may have been missed.", "The remaining notes are on the crystal's structure and ground state.", "A real form can lie above another if it is made at high pressure or temperature. DFT can also misrank two forms, as r²SCAN puts rutile above anatase, and hcp Co above bcc.", "The competing phase MnSe in space group F-43m has its ions in tetrahedra, and isn't the usual form, which is rock salt.", "r²SCAN can choose the wrong magnetic order, or give one to a crystal that really has none."], "caution": "Some of these results are doubtful; see the notes after them.", "structure": {"cell": {"a": 5.423}, "sites": [["Mn", "4a", 0, 0, 0], ["Se", "4b", 0.5, 0.5, 0.5]], "relaxed_in": "r²SCAN", "starting_structure": "a measured one from the Crystallography Open Database", "slab": {"atoms": 56, "thickness_A": 22.9, "surface_cell": {"a": 6.63, "b": 7.68, "gamma": 106.8}}}, "values": {"surface_energy_J_per_m2": 0.54, "ionisation_energy_eV": 5.21, "electron_affinity_eV": 3.69, "ionisation_energy_hse06_eV": 5.63, "electron_affinity_hse06_eV": 3.31, "gap_at_face_eV": 1.51, "tensile_surface_stress_averaged_over_directions_N_per_m": 0.7, "outer_atoms_move_out_from_slab_middle_A": {"Se": 0.22}, "moment_within_spheres_of_topmost_atoms_μB": {"Mn": 4.25}, "their_moment_within_spheres_in_the_crystal_μB": {"Mn": 4.37}}, "ground_state": {"method": "r²SCAN", "program": "dft", "energy_above_hull_meV_per_atom": 40, "magnetic_order": "antiferromagnetic"}, "notes_on_the_results": {"notes": ["Another cut of this face, which the learned potential puts about as low or lower, wasn't calculated to the end or failed a check.", "The remaining notes are on the crystal's structure and ground state.", "The crystal lies 40 meV per atom above another structure of this formula, a measured one (COD 1010117) in space group F-43m.", "Without a U, the gap in r²SCAN of a compound with moments on an open d shell can be several times too narrow."]}, "run_times": {"this_property": ["The learned potential PET-OMat, first guess at the structure, which DFT may not use (4 atoms): 6 s on 4 vCPUs (Intel Xeon).", "The learned potential PET-OMat, screening and relaxations of candidate slabs, 3 runs (at most 96 atoms): from 28 s (1 face) to 48 s (7 faces) on 16 vCPUs, summing to 1.9 min.", "r²SCAN relaxation in a fixed cell (24 atoms, 15 k-points, spin-polarised, cell with vacuum, 6 steps): 43 s on 4 vCPUs (Intel Xeon 6975P-C).", "r²SCAN single point, 2 runs (spin-polarised): 6 s (4 atoms, 162 k-points) and 52 s (24 atoms, 18 k-points, cell with vacuum) on 4 vCPUs (Intel Xeon).", "r²SCAN relaxation in a fixed cell, 7 runs (spin-polarised, cell with vacuum): from 30 s (32 atoms, 15 k-points, 5 steps) to 2.9 min (56 atoms, 12 k-points, 5 steps) on 16 vCPUs (AMD EPYC), summing to 11 min.", "r²SCAN single point, 13 runs (spin-polarised): from 16 s (36 atoms, 4 k-points, cell with vacuum) to 3.6 min (28 atoms, 135 k-points, cell with vacuum) on 16 vCPUs (AMD EPYC), summing to 13 min.", "r²SCAN single point, 5 runs (spin-polarised): from 8 s (4 atoms, 160 k-points) to 32 s (24 atoms, 8 k-points, cell with vacuum) on 4 vCPUs (AMD EPYC), summing to 89 s.", "r²SCAN single point with band energies, 4 runs (spin-polarised, cell with vacuum): from 49 s (32 atoms, 18 k-points, bands at 26 k-points) to 3.9 min (56 atoms, 12 k-points, bands at 20 k-points) on 16 vCPUs (AMD EPYC), summing to 11 min.", "r²SCAN single point with band energies (4 atoms, 108 k-points, bands at 1 k-point, spin-polarised): 5 s on 4 vCPUs (AMD EPYC).", "HSE06 single point with band energies (4 atoms, 108 k-points, bands at 3 k-points, spin-polarised): 10 s on 16 vCPUs (AMD EPYC).", "HSE06 single point, 4 runs (spin-polarised, cell with vacuum): from 1.7 min (24 atoms, 8 k-points) to 6.1 min (40 atoms, 10 k-points) on 16 vCPUs (AMD EPYC), summing to 12 min.", "Together these used 13 vCPU-hours.", "These runs were for 5 cuts of its faces together."]}}